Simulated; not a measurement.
{"defect": "In in place of Al", "place": "0.2 Å into the amorphous Al₂O₃ from interface 1, the upper As-terminated (001) face of In₀.₅Ga₀.₅As under Al₂O₃", "stack": "Al₂O₃ on As-terminated In₀.₅Ga₀.₅As(001)", "series": ["In on the Al site of amorphous Al₂O₃ in a stack of Al₂O₃ on As-terminated In₀.₅Ga₀.₅As(001), by its depth at interface 1, the upper As-terminated (001) face of In₀.₅Ga₀.₅As under Al₂O₃"], "model": "The clean cell has 247 atoms and is 11.8 × 11.7 Å in the plane. It repeats 20 Å of In₀.₅Ga₀.₅As and 12 Å of amorphous Al₂O₃, with no vacuum. The cell is a periodic stack of 20 Å of In₀.₅Ga₀.₅As(001), at its own r²SCAN lattice in the plane, and 12 Å of amorphous Al₂O₃, of about 3.2 g/cm³. The alloy is ordered, with In and Ga in alternate planes that are normal to the interface. The channel's two faces have 13 As–Al and 4 As–H bonds, and 4 As–As between their own atoms. The film has just enough oxygen to close every shell. The learned potentials NEP89 and PET-MAD melted the film and cooled it over about 110 ps, with restraints that kept the faces' chosen bonds, the layers and a small dipole, and kept it from crystallising. It was chosen from several such quenches for a clean gap and a weak field in the channel, in r²SCAN. r²SCAN made and undid 12 defects in it, to let it settle, and relaxed its atoms and its period. A real interface has many local structures, and this is only one model. Its faces' As was allowed to bond to the film's metal but not to O, which sets a large dipole. Seven As atoms there are threefold. In HSE06 the film's bands, and probably its defects' levels with them, lie 1.7 eV lower against the channel than on a cation-terminated (001) face, and the barrier for electrons is 1.1 eV in place of 2.8. Measured barriers are nearer the latter.", "method": "Plane-wave PAW DFT in our DFT code, with waves that fade out about a cutoff of 510 eV and end at 561, the one k-point (¼, ¼, ¼) and 0.01 eV of Gaussian smearing. The meta-GGA r²SCAN and the screened hybrid HSE06 each relaxed all the atoms, at a fixed lattice. The learned potential PET-MAD, which knows no charge, relaxed 70 starts near this site and proposed 15 forms. Rough neutral single points, and then the relaxed states' orbitals, suggested which charges could be stable with the Fermi level between about -1.6 and 1.4 eV on HSE06's scale below. No charge past ±4 was tried, nor past ±2 in a cell that differs from the clean one only by an O atom or an added H. r²SCAN relaxed the likeliest forms, and some that were built by rule, with the charge +2, +1, 0, −1 or −2. In each charge that it held, it also relaxed any new form among the lowest two that another learned potential found from those forms and 32 or more distortions. That search had two rounds, whose starts and forms are counted together, repeats included. The second had more and other distortions, and handed up to twice as many forms to r²SCAN. HSE06 relaxed the lowest of them and further starts, with the charge 0, −1 or −2. Each charge's lowest state was then solved again, in every functional, with a free spin and a search for lower electronic states. A charge counts only if it stays at the defect. Its periodic images are removed by this study's own solution of Komsa and Pasquarello's model, with a Gaussian charge and a fitted dipole between layers of calculated permittivity, lined up at the far atoms. As a check, HSE06 relaxed each state again in a cell of twice the area, without that search. A layer's band edges are calculated apart, in the same functional on a k-mesh, and lined up by the potential at its inner atoms. They are the bulk material's, and lack a thin layer's confinement, though a monolayer's are those of the lone sheet. A crystal's have r²SCAN's shift from spin–orbit coupling, which nothing else has, and a glass's lie in the tails of its bands. No energy has vibrations or temperature.", "known_errors": "Against 10 measured levels of dangling bonds at Si and SiC under SiO₂, HSE06 was 0.58 eV off on average (28% of the gap). That failed our check, as it did no better between like cases than predicting no change. On Si its +1/0 levels were on average 0.31 eV too low (28%), and its 0/−1 levels 0.13 eV too high (12%). On SiC those of a C adatom over a second-layer C, which may not be the measured centre, were 2.01 eV too high (62%). Against 46 measured levels of main-group defects in bulk crystals, placed in the middle of such stacks' channels, HSE06 gave a value for 43, and was 0.13 eV off on average (7% of the gap). That missed our marks, but beat predicting no change between like cases. Against 24 measured levels of transition metals placed likewise, HSE06 was 0.18 eV off on average (13% of the gap). That passed our check. Against 9 measured levels in insulators, which are less surely assigned, HSE06 gave a value for 7, and was 0.54 eV off on average (8% of the insulator's calculated gap), mostly too low. That missed our marks, but beat predicting no change between like cases. Against 36 measured valence offsets at insulators, HSE06 was 0.73 eV off on average (36% of their size), mostly too low. That missed our marks, but beat predicting no change between like cases. HSE06's isotropic hyperfine couplings were a median of 22% from 9 measured ones. That missed our marks, but beat predicting no change between like cases. This stack's HSE06 barrier for holes from In₀.₅Ga₀.₅As into amorphous Al₂O₃, as a mean over its interfaces, is 1.17 eV (44%) over one laboratory's measurement. This stack's HSE06 barrier for electrons from the valence edge of In₀.₅Ga₀.₅As into amorphous Al₂O₃, as a mean over its interfaces, is 1.76 eV (52%) under the median of 2 laboratories' measurements. A 4×4 k-mesh moved r²SCAN's formation energies of seven defects by up to 0.03 eV (about 1%) in a stack on Si that is 12 Å wide, and a Si vacancy's by 0.18 eV (about 5%) in one of 11 Å. The search for forms had one round unless the method says two, and it can miss a lower one, above all in a glass. After one round, a harder search put some charge over 0.1 eV lower in r²SCAN in 18 of 70 random defects, by 0.55 eV on average (19% of those formation energies) and up to 1.3. After two, a third round did so in 8 of 50 others, by 0.47 eV on average (23% of those formation energies) and up to 1.0. A state with fewer than two unpaired electrons had our DFT code's light search for lower electronic states, and its standard one lowered none of 180 such states. In 139 defects, VASP's r²SCAN levels on the same structures differed by 0.02 eV on average (0.8% of the first layer's HSE06 gap).", "notes": ["In HSE06 these atoms have left their sites in the clean stack, by up to 1.6 Å: in charge 0, −1 and −2, In248. The energies and levels of such a charge include that rearrangement.", "In charge 0, −1 and −2 the atoms ended in different forms in HSE06 and r²SCAN, so part of their difference is one of structure.", "In a cell of twice the area, charge 0, −1 and −2 relaxed to other bonds, which is part of its change there.", "The defect may have further levels in its own layer's wider gap, since a charge whose orbital lies in the bands of In₀.₅Ga₀.₅As can't be kept on it here.", "A level within about 1 eV of an edge of amorphous Al₂O₃ may be that of a carrier which the glass traps by itself, beside the defect.", "At a level outside the gap of In₀.₅Ga₀.₅As, one of the two charges would in time give its carrier to those bands. It stays at the defect here, since this thin cell's gap is wider or its own atoms hold it."], "conventions": "Edges, levels and orbitals count from each functional's own valence edge of In₀.₅Ga₀.₅As, where that layer comes nearest to the defect. A formation energy has the Fermi level there, and exchanges atoms with tetragonal In and fcc Al. A solid element has its r²SCAN structure, a dense k-mesh, and no spin unless it's Cr, Mn, Fe, Co or Ni. A hybrid's energy for a metal is a doubtful zero, as the program often warned there of an unstable state, and its search lowered Co and Ni by 0.1 to 0.3 eV an atom. Atoms keep their numbers in the clean stack. The near atoms' places count from the defect's centre, with z across the layers. Each is at its periodic image nearest that, so a bond may cross the cell's edge. An IAO charge is an atom's charge in our DFT code's intrinsic atomic orbitals. A distortion includes any shift of whole layers against each other, which so small a cell can exaggerate.", "the_site_in_the_clean_stack_in_HSE06": {"atoms": [{"atom": "Al171", "bonds_angstrom": ["O 1.794", "O 1.909", "O 1.946", "O 1.956", "As 2.424"], "iao_charge": 1.11}]}, "band_edges_eV": {"HSE06": {"In₀.₅Ga₀.₅As": {"valence": 0.0, "conduction": 0.52}, "amorphous Al₂O₃": {"valence": -4.06, "conduction": 1.38}}, "HISS": {"In₀.₅Ga₀.₅As": {"valence": 0.0, "conduction": 0.84}, "amorphous Al₂O₃": {"valence": -4.67, "conduction": 1.84}}, "TASK": {"In₀.₅Ga₀.₅As": {"valence": 0.0, "conduction": 0.83}, "amorphous Al₂O₃": {"valence": -3.76, "conduction": 2.35}}, "r²SCAN": {"In₀.₅Ga₀.₅As": {"valence": 0.0, "conduction": 0.19}, "amorphous Al₂O₃": {"valence": -3.4, "conduction": 0.97}}, "G₀W₀ from HSE06, in the bulk crystal, on HSE06's scale, with no like correction to the defect's levels": {"known_error": "G₀W₀'s edges aren't shown to be better than the hybrids'. It has no vertex terms or vibrations, its gap of Si is 1.41 eV, or 26% over the 1.12 measured at room temperature, and a start from r²SCAN made seven crystals' gaps 6 to 15% narrower.", "In₀.₅Ga₀.₅As": {"valence": -0.53, "conduction": 0.14}}}, "lowest held charges as the Fermi level rises through the gap of In₀.₅Ga₀.₅As": {"HSE06": ["0", "−1"], "HISS": ["0", "−1", "−2"], "TASK": ["0", "−1", "−2"], "r²SCAN": ["0"]}, "charge_transition_levels": [{"charges": "0/−1", "eV": {"HSE06": 0.43, "HISS": 0.54, "TASK": 0.35, "r²SCAN": 0.25}, "against In₀.₅Ga₀.₅As": {"in the gap": ["HSE06", "HISS", "TASK"], "over the conduction edge": ["r²SCAN"]}, "in_HSE06": {"both_charges_can_be_the_lowest": true, "mass_weighted_distortion_angstrom_root_u": 6.7, "note": "The two charges differ in their bonds, so the distortion and any relaxation energy include that rebonding, which may have a barrier.", "from the edges of In₀.₅Ga₀.₅As, eV": {"over_valence": 0.43, "under_conduction": 0.09}, "from the edges of amorphous Al₂O₃, eV": {"over_valence": 4.49, "under_conduction": 0.94}, "at the fixed atoms of charge 0": {"vertical_level_eV": 0.87, "relaxation_energy_eV": 0.44}, "at the fixed atoms of charge −1": {"vertical_level_eV": 0.0, "relaxation_energy_eV": 0.43}, "eV in a cell of twice the area": 0.37}}, {"charges": "−1/−2", "eV": {"HSE06": 0.6, "HISS": 0.75, "TASK": 0.55, "r²SCAN": 0.46}, "against In₀.₅Ga₀.₅As": {"over the conduction edge": ["HSE06", "r²SCAN"], "in the gap": ["HISS", "TASK"]}, "in_HSE06": {"both_charges_can_be_the_lowest": true, "mass_weighted_distortion_angstrom_root_u": 6.8, "note": "The two charges differ in their bonds, so the distortion and any relaxation energy include that rebonding, which may have a barrier.", "from the edges of In₀.₅Ga₀.₅As, eV": {"over_valence": 0.6, "under_conduction": -0.08}, "from the edges of amorphous Al₂O₃, eV": {"over_valence": 4.66, "under_conduction": 0.78}, "at the fixed atoms of charge −1": {"vertical_level_eV": 1.01, "relaxation_energy_eV": 0.4}, "eV in a cell of twice the area": 0.69}}], "U = E(q+1) + E(q−1) − 2E(q), in eV, by q": {"−1": {"HSE06": 0.17, "HISS": 0.21, "TASK": 0.21, "r²SCAN": 0.22}}, "charge_states": [{"charge": "0", "formation_energy_eV": {"HSE06": 2.77, "HISS": 2.92, "r²SCAN": 2.67}, "in_HSE06": {"net_spin_moment_mu_B": 0, "atoms": [{"atom": "In248", "bonds_angstrom": {"O145": 2.076, "O151": 2.208, "As103": 2.594, "As100": 2.87}, "bond_angles_degrees": [89.6, 96.6, 107.4, 113.2, 120.0, 120.9], "iao_charge": 0.74}, {"atom": "As100", "bonds_angstrom": {"Ga92": 2.474, "As97": 2.55, "In93": 2.661, "In248": 2.87}, "bond_angles_degrees": [94.4, 98.2, 98.3, 104.1, 108.5, 149.2], "iao_charge": -0.1, "iao_charge_in_the_clean_stack": -0.14}, {"atom": "As103", "bonds_angstrom": {"Ga96": 2.559, "In248": 2.594, "In95": 2.619, "Al114": 2.633}, "bond_angles_degrees": [96.7, 99.5, 110.3, 111.1, 117.5, 118.6], "iao_charge": -0.19, "iao_charge_in_the_clean_stack": -0.18}, {"atom": "Al123", "bonds_angstrom": {"O212": 1.77, "O226": 1.772, "O219": 1.773, "O203": 1.831}, "bond_angles_degrees": [91.4, 102.7, 105.7, 109.4, 122.7, 122.9], "iao_charge": 1.35, "iao_charge_in_the_clean_stack": 1.33}, {"atom": "O204", "bonds_angstrom": {"Al213": 1.831, "Al138": 1.865, "Al109": 1.889}, "bond_angles_degrees": [98.4, 102.8, 142.8], "iao_charge": -0.89, "iao_charge_in_the_clean_stack": -0.89}, {"atom": "O137", "bonds_angstrom": {"Al178": 1.774, "Al192": 1.83, "Al138": 1.979}, "bond_angles_degrees": [91.2, 113.2, 153.0], "iao_charge": -0.9, "iao_charge_in_the_clean_stack": -0.89}, {"atom": "Al157", "bonds_angstrom": {"O132": 1.749, "O168": 1.815, "O154": 1.919, "O246": 1.922, "O125": 1.996}, "iao_charge": 1.31, "iao_charge_in_the_clean_stack": 1.31}, {"atom": "O139", "bonds_angstrom": {"Al189": 1.717, "Al223": 1.751}, "bond_angles_degrees": [127.3], "iao_charge": -0.93, "iao_charge_in_the_clean_stack": -0.89}], "new_bonds_angstrom": {"As97–As100": 2.55, "As100–In248": 2.87, "As103–Al114": 2.63, "As103–In248": 2.59, "Al118–O183": 2.05, "Al119–O228": 2.14, "O137–Al138": 1.98, "O145–In248": 2.08, "O151–In248": 2.21, "Al157–O246": 1.92, "O167–Al173": 2.08, "O187–Al230": 2.07}, "broken_bonds_angstrom": {"As100–As103": 4.73, "Al123–O204": 2.47, "O137–Al157": 2.67, "O139–Al155": 2.76, "Al184–O214": 2.66}, "largest_move_of_a_host_atom_angstrom": {"within 5 Å": 1.25, "beyond": 0.55}, "included_correction_for_periodic_images_eV": -0.03, "near_atoms_angstrom": {"In248": [0.0, 0.0, 0.0], "O145": [1.1, 1.49, 0.94], "O151": [-0.75, -0.67, 1.97], "As103": [1.67, -1.46, -1.35], "As100": [-1.82, 1.74, -1.37], "O246": [1.41, -2.09, 1.65], "Al180": [-0.29, -2.36, 2.05], "Al117": [0.02, 2.6, 1.82], "Al119": [-1.94, 0.15, 3.04], "O232": [-1.05, 1.79, 3.03], "Al225": [2.65, 2.22, 1.46], "Al114": [2.94, -2.48, 0.72], "O128": [-1.83, -3.14, 1.45], "In95": [-0.03, -3.0, -2.61], "In93": [0.09, 3.04, -2.69], "O201": [-1.05, 3.77, 1.22], "O170": [-3.3, -0.82, 2.31], "Ga92": [-3.0, 0.25, -2.96], "Ga96": [3.25, 0.0, -2.74], "Al157": [2.22, -2.61, 3.31], "O154": [0.43, -3.29, 3.51], "O168": [3.35, -1.27, 3.77], "As97": [-3.55, 3.62, -1.28], "O132": [3.15, -3.65, 2.26], "O137": [1.2, -1.52, 5.53], "Al178": [-0.52, -1.2, 5.81], "Al213": [0.49, -5.09, 3.45], "O212": [0.21, 4.1, 4.7], "Al192": [2.97, -1.04, 5.5], "O226": [2.79, 3.12, 4.94], "Al223": [4.8, 4.31, 1.37], "O125": [2.66, -3.44, 5.07], "Al138": [0.93, -3.46, 5.8], "Al123": [1.89, 4.65, 4.85], "O219": [2.13, -5.91, 3.55], "O139": [5.05, 4.16, 3.09], "O204": [0.4, -5.17, 5.28], "Al109": [-1.0, 5.32, 5.43], "O203": [2.26, 5.01, 6.61], "Al189": [5.81, 5.29, 4.14]}}, "change of HSE06's formation energy in a cell of twice the area, eV": -0.06, "higher_forms_without_the_electronic_search": {"r²SCAN": [{"eV_higher": 0.04, "net_spin_moment_mu_B": 0, "new_bonds_angstrom": {"As97–As100": 2.57, "As100–In248": 2.87, "As103–Al114": 2.63, "As103–In248": 2.6, "Al118–O183": 2.06, "Al119–O228": 2.12, "O137–Al138": 1.99, "O145–In248": 2.08, "O151–In248": 2.21, "Al157–O246": 1.93, "O167–Al173": 2.08, "O187–Al230": 2.06}, "broken_bonds_angstrom": {"As100–As103": 4.74, "Al123–O204": 2.47, "O137–Al157": 2.65, "O139–Al155": 2.7, "Al184–O214": 2.64}}, {"eV_higher": 0.14, "net_spin_moment_mu_B": 0, "new_bonds_angstrom": {"As103–In248": 2.48, "O145–In248": 2.05, "O151–In248": 2.23, "O191–In248": 2.3, "O246–In248": 2.22}}]}}, {"charge": "−1", "formation_energy_eV": {"HSE06": 3.2, "HISS": 3.46, "r²SCAN": 2.92}, "in_HSE06": {"net_spin_moment_mu_B": 1, "atoms": [{"atom": "In248", "bonds_angstrom": {"O145": 2.114, "O151": 2.349, "As103": 2.586, "As100": 2.732}, "bond_angles_degrees": [84.6, 95.6, 107.0, 109.8, 116.0, 130.0], "iao_charge": 0.62}, {"atom": "As97", "bonds_angstrom": {"Al113": 2.44, "Ga90": 2.516, "In89": 2.673}, "bond_angles_degrees": [106.7, 113.8, 113.9], "iao_charge": -0.19, "iao_charge_in_the_clean_stack": -0.35}, {"atom": "As100", "bonds_angstrom": {"Ga92": 2.462, "In93": 2.655, "In248": 2.732}, "bond_angles_degrees": [92.1, 100.9, 103.0], "iao_charge": -0.17, "iao_charge_in_the_clean_stack": -0.14}, {"atom": "As103", "bonds_angstrom": {"Ga96": 2.518, "In248": 2.586, "In95": 2.613, "Al114": 2.639}, "bond_angles_degrees": [94.8, 101.1, 108.0, 114.2, 116.8, 117.9], "iao_charge": -0.22, "iao_charge_in_the_clean_stack": -0.18}, {"atom": "Al123", "bonds_angstrom": {"O219": 1.758, "O226": 1.764, "O212": 1.768, "O203": 1.825}, "bond_angles_degrees": [93.8, 103.0, 105.5, 109.9, 118.7, 124.6], "iao_charge": 1.36, "iao_charge_in_the_clean_stack": 1.33}, {"atom": "O204", "bonds_angstrom": {"Al213": 1.844, "Al138": 1.878, "Al109": 1.896, "Al216": 2.229}, "bond_angles_degrees": [85.4, 89.9, 97.0, 101.4, 142.8, 156.7], "iao_charge": -0.89, "iao_charge_in_the_clean_stack": -0.89}, {"atom": "O137", "bonds_angstrom": {"Al178": 1.761, "Al192": 1.818, "Al138": 1.955}, "bond_angles_degrees": [92.0, 108.6, 158.3], "iao_charge": -0.91, "iao_charge_in_the_clean_stack": -0.89}, {"atom": "Al157", "bonds_angstrom": {"O132": 1.728, "O168": 1.813, "O246": 1.909, "O154": 1.924, "O125": 1.992}, "iao_charge": 1.31, "iao_charge_in_the_clean_stack": 1.31}], "new_bonds_angstrom": {"As100–In248": 2.73, "As103–Al114": 2.64, "As103–In248": 2.59, "Al118–O183": 2.04, "O125–Al192": 2.22, "O137–Al138": 1.96, "Al138–O154": 2.25, "O139–Al158": 2.11, "O145–In248": 2.11, "O151–In248": 2.35, "Al157–O246": 1.91, "O167–Al173": 2.07, "O187–Al230": 2.08, "Al189–O198": 2.24, "O204–Al216": 2.23}, "broken_bonds_angstrom": {"As100–As103": 4.82, "Al123–O204": 2.53, "O137–Al157": 2.84, "O139–Al155": 3.15, "Al184–O214": 2.68}, "largest_move_of_a_host_atom_angstrom": {"within 5 Å": 1.39, "beyond": 0.63}, "hirshfeld_spins": {"As97": 0.3, "As100": 0.14, "In248": 0.14, "As103": 0.14}, "hyperfine_couplings_MHz": [{"atom": "In248", "isotope": "In-115", "isotropic": 1067.1, "principal_values": [1005.8, 1014.4, 1181.2]}, {"atom": "As100", "isotope": "As-75", "isotropic": 993.6, "principal_values": [940.7, 981.0, 1059.0]}, {"atom": "As97", "isotope": "As-75", "isotropic": 541.3, "principal_values": [435.3, 439.2, 749.3]}, {"atom": "As103", "isotope": "As-75", "isotropic": -7.2, "principal_values": [-64.0, -59.5, 101.9]}], "localised_orbitals": [{"eV": 0.08, "spin": "up", "filling": 1.0, "share_on_the_near_atoms": 0.47, "largest_shares": {"As97": 0.22, "As100": 0.15, "In248": 0.13, "As103": 0.12}}], "included_correction_for_periodic_images_eV": 0.05, "near_atoms_angstrom": {"In248": [0.05, -0.04, -0.13], "O145": [1.13, 1.45, 0.9], "O151": [-0.59, -0.75, 2.02], "As103": [1.79, -1.53, -1.34], "As100": [-1.84, 1.64, -1.15], "Al117": [0.03, 2.55, 1.77], "O246": [1.5, -2.29, 1.6], "Al180": [-0.19, -2.44, 2.04], "Al119": [-1.78, 0.07, 3.01], "O232": [-1.02, 1.75, 3.02], "Al225": [2.66, 2.2, 1.44], "O128": [-1.77, -3.17, 1.48], "In93": [-0.04, 2.92, -2.62], "In95": [0.0, -2.97, -2.59], "O170": [-3.22, -0.78, 2.32], "Al114": [3.04, -2.62, 0.71], "O201": [-1.06, 3.76, 1.26], "Ga92": [-2.95, 0.26, -2.86], "Ga96": [3.23, -0.03, -2.76], "Al157": [2.31, -2.71, 3.28], "O154": [0.51, -3.33, 3.56], "O168": [3.36, -1.3, 3.75], "As97": [-3.65, 3.79, -1.33], "O132": [3.28, -3.77, 2.32], "O137": [1.17, -1.5, 5.59], "Al178": [-0.54, -1.18, 5.83], "Al113": [-4.08, 4.38, 1.0], "O212": [0.22, 4.08, 4.72], "Al213": [0.55, -5.14, 3.49], "Al192": [2.96, -1.16, 5.5], "O226": [2.76, 3.02, 4.96], "O125": [2.69, -3.34, 5.13], "Al138": [0.91, -3.43, 5.77], "Ga90": [-2.78, 5.69, -2.72], "Al123": [1.91, 4.57, 4.87], "In89": [-5.79, 2.82, -2.61], "O219": [2.17, 5.78, 3.62], "O204": [0.43, -5.19, 5.33], "Al109": [-1.0, 5.31, 5.43], "O203": [2.28, 5.0, 6.6], "Al216": [0.92, -5.85, 7.4]}}, "change of HSE06's formation energy in a cell of twice the area, eV": -0.12}, {"charge": "−2", "formation_energy_eV": {"HSE06": 3.8, "HISS": 4.22, "r²SCAN": 3.39}, "in_HSE06": {"net_spin_moment_mu_B": 0, "atoms": [{"atom": "In248", "bonds_angstrom": {"O145": 2.135, "O151": 2.471, "As103": 2.543, "As100": 2.598}, "bond_angles_degrees": [81.6, 93.4, 103.5, 108.8, 116.3, 136.3], "iao_charge": 0.58}, {"atom": "As100", "bonds_angstrom": {"Ga92": 2.454, "In248": 2.598, "In93": 2.663}, "bond_angles_degrees": [92.5, 96.4, 105.0], "iao_charge": -0.23, "iao_charge_in_the_clean_stack": -0.14}, {"atom": "As103", "bonds_angstrom": {"Ga96": 2.502, "In248": 2.543, "Al114": 2.595, "In95": 2.612}, "bond_angles_degrees": [91.0, 100.8, 105.5, 117.4, 117.6, 117.6], "iao_charge": -0.26, "iao_charge_in_the_clean_stack": -0.18}, {"atom": "Al123", "bonds_angstrom": {"O219": 1.755, "O212": 1.76, "O226": 1.761, "O203": 1.822}, "bond_angles_degrees": [93.8, 103.2, 105.6, 110.5, 117.5, 125.2], "iao_charge": 1.36, "iao_charge_in_the_clean_stack": 1.33}, {"atom": "O204", "bonds_angstrom": {"Al213": 1.851, "Al138": 1.877, "Al109": 1.909, "Al216": 2.159}, "bond_angles_degrees": [87.2, 91.2, 95.3, 100.7, 141.7, 156.8], "iao_charge": -0.89, "iao_charge_in_the_clean_stack": -0.89}, {"atom": "O137", "bonds_angstrom": {"Al178": 1.755, "Al192": 1.812, "Al138": 1.96}, "bond_angles_degrees": [91.4, 107.7, 160.1], "iao_charge": -0.91, "iao_charge_in_the_clean_stack": -0.89}, {"atom": "Al157", "bonds_angstrom": {"O132": 1.723, "O168": 1.814, "O246": 1.909, "O154": 1.92, "O125": 1.997}, "iao_charge": 1.31, "iao_charge_in_the_clean_stack": 1.31}, {"atom": "O139", "bonds_angstrom": {"Al189": 1.722, "Al223": 1.77, "Al158": 2.064}, "bond_angles_degrees": [85.1, 90.0, 134.0], "iao_charge": -0.92, "iao_charge_in_the_clean_stack": -0.89}], "new_bonds_angstrom": {"As100–In248": 2.6, "As103–Al114": 2.59, "As103–In248": 2.54, "Al118–O183": 2.05, "O125–Al192": 2.18, "O137–Al138": 1.96, "Al138–O154": 2.2, "O139–Al158": 2.06, "O145–In248": 2.14, "O151–In248": 2.47, "Al157–O246": 1.91, "O167–Al173": 2.14, "Al189–O198": 2.26, "O204–Al216": 2.16}, "broken_bonds_angstrom": {"As100–As103": 4.77, "Al123–O204": 2.53, "O137–Al157": 2.9, "O139–Al155": 3.14}, "largest_move_of_a_host_atom_angstrom": {"within 5 Å": 1.49, "beyond": 0.66}, "localised_orbitals": [{"eV": 0.36, "spin": "both", "filling": 1.0, "share_on_the_near_atoms": 0.37, "largest_shares": {"As97": 0.29, "As100": 0.14, "As103": 0.1, "In248": 0.09}}], "included_correction_for_periodic_images_eV": 0.19, "near_atoms_angstrom": {"In248": [0.15, -0.11, -0.22], "O145": [1.15, 1.42, 0.89], "O151": [-0.52, -0.82, 2.05], "As100": [-1.78, 1.46, -0.96], "As103": [1.9, -1.55, -1.37], "Al117": [0.01, 2.51, 1.72], "Al180": [-0.18, -2.5, 2.05], "O246": [1.51, -2.4, 1.57], "Al119": [-1.71, 0.01, 3.0], "O232": [-1.0, 1.71, 3.01], "Al225": [2.65, 2.19, 1.45], "In93": [-0.16, 2.9, -2.52], "In95": [0.03, -2.94, -2.57], "O128": [-1.79, -3.22, 1.58], "Ga92": [-2.91, 0.27, -2.77], "O170": [-3.18, -0.83, 2.38], "O201": [-1.06, 3.75, 1.27], "Al114": [3.07, -2.64, 0.67], "Ga96": [3.25, 0.02, -2.77], "Al157": [2.33, -2.73, 3.26], "O154": [0.54, -3.36, 3.58], "O168": [3.35, -1.31, 3.74], "O132": [3.35, -3.77, 2.34], "O137": [1.16, -1.5, 5.6], "Al178": [-0.56, -1.21, 5.85], "O212": [0.22, 4.06, 4.71], "Al213": [0.56, -5.17, 3.49], "Al192": [2.94, -1.19, 5.49], "O226": [2.76, 3.0, 4.96], "Al223": [4.75, 4.38, 1.34], "O125": [2.68, -3.32, 5.13], "Al138": [0.9, -3.43, 5.75], "Al123": [1.91, 4.54, 4.86], "O219": [2.17, 5.76, 3.62], "Al158": [3.78, -5.39, 2.92], "O139": [4.79, 4.57, 3.1], "O204": [0.44, -5.21, 5.34], "Al109": [-1.02, 5.31, 5.39], "O203": [2.3, 4.99, 6.58], "Al189": [5.81, 5.42, 4.19], "Al216": [0.92, -5.85, 7.34]}}, "change of HSE06's formation energy in a cell of twice the area, eV": -0.03, "higher_forms_without_the_electronic_search": {"HSE06": [{"eV_higher": 0.18, "net_spin_moment_mu_B": 0, "new_bonds_angstrom": {"As100–In248": 2.61, "As103–Al114": 2.59, "As103–In248": 2.53, "O137–Al138": 2.05, "O145–In248": 2.13, "O151–In248": 2.45}, "broken_bonds_angstrom": {"As100–As103": 4.74, "O137–Al157": 2.35}}], "r²SCAN": [{"eV_higher": 0.04, "net_spin_moment_mu_B": 0, "new_bonds_angstrom": {"As100–In248": 2.61, "As103–Al114": 2.6, "As103–In248": 2.54, "O137–Al138": 2.1, "O145–In248": 2.14, "O151–In248": 2.42}, "broken_bonds_angstrom": {"As100–As103": 4.74}}]}}], "to_add_to_HSE06's_formation_energies_eV": {"with Al from amorphous Al₂O₃ that is in equilibrium with the element O": -7.49}, "charges_tried_and_not_held": {"r²SCAN": {"+2": "the charge or a change of bonds went elsewhere in the stack", "+1": "the charge or a change of bonds went elsewhere in the stack"}}, "agreement_of_the_functionals": {"formation_energies_of_one_sign": "3 of 3"}, "run_times": ["r²SCAN relaxation in our DFT code, 21 runs (247 atoms): 162 to 1,870 s each on 16 vCPUs (AMD EPYC, AMD EPYC 9755, Intel Xeon, Intel Xeon 6975P-C).", "search of the defect's forms with the learned potential PET-MAD, 2 runs (247 atoms): 129 to 333 s each on 16 vCPUs (AMD EPYC, Intel Xeon).", "r²SCAN single point with a search for lower states in our DFT code, 4 runs (247 atoms): 108 to 156 s each on 32 vCPUs (AMD EPYC).", "r²SCAN rough single points on the proposed forms in our DFT code, 5 runs (247 atoms): 67 to 171 s each on 16 vCPUs (AMD EPYC, Intel Xeon).", "relaxations with a learned potential, and not DFT, 3 runs (247 atoms): 6 to 17 s each on one shared H100.", "HSE06 relaxation in our DFT code, 6 runs (247 atoms): 280 to 1,118 s each on 32 vCPUs (AMD EPYC).", "HSE06 single point with a search for lower states in our DFT code (247 atoms): 54 s on one H200.", "HSE06 single point with a search for lower states in our DFT code, 7 runs (247 atoms): 55 to 62 s each on one H100.", "HISS single point with a search for lower states in our DFT code, 3 runs (247 atoms): 71 to 82 s each on one H100.", "HISS single point with a search for lower states in our DFT code (247 atoms): 81 s on one H200.", "TASK single point with a search for lower states in our DFT code, 3 runs (247 atoms): 15 to 32 s each on one H100.", "TASK single point with a search for lower states in our DFT code (247 atoms): 102 s on 32 vCPUs (AMD EPYC).", "r²SCAN relaxation in our DFT code (247 atoms): 24 s on one H100.", "HSE06 relaxation in our DFT code (494 atoms): 60 s on one H200.", "HSE06 relaxation in our DFT code, 3 runs (494 atoms): 81 to 184 s each on one H100."]}